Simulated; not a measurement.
{"formula": "ScInSn", "space_group": "P2_1/c", "property": "orbital make-up of the electronic states", "method": {"name": "r²SCAN, with Löwdin's projections of the states", "program": "our DFT code", "known_error": "In our tests on 61 crystals, our DFT code and VASP agreed within 0.05 eV on a centre and 1 point on a share nine times in ten, but another choice of orbitals often changes a share by 10 to 60% of itself, and typically moves a centre by 0.1 eV, or by 0.3 for an early metal's d and 0.7 for a metal's p."}, "notes": ["Our DFT code projects the states on free atoms' orbitals, made orthogonal by Löwdin's method, and our own script averages over energy, so counts and shares are approximate.", "A shell's centre is the mean energy of the middle 80% of its filled states, over all its element's atoms, and its marks are the means around their 10% and 90% points. Its count includes its share of the bonds, so a formally empty shell has one too.", "Energies are from the Fermi level, and states are counted down to −17 eV. A shell may have gaps between its marks, so its centre is a mean and needn't be a level. Weight in a distant band can pull a mark far out, and the centre too.", "Densities of states are of both spins, and are converged to about 5%, except beside narrow peaks and in dips. Those at the Fermi level are averaged over about 0.1 eV, so beside a steep edge they take in its tail.", "The rest of the states lies in shells that aren't named, such as most elements' outer s, or in no orbital, as between the atoms. Most metals' empty p shells aren't projected on, so their neighbours' counts and shares take in part of that weight.", "The d shell of Sc is wide enough to take in part of the neighbours' states, so its weight in the filled states and at the Fermi level can be too high.", "These states are calculated without spin–orbit coupling, which would split In 5p and Sn 5p."], "structure": {"cell": {"a": 8.372, "b": 5.924, "c": 6.161, "beta": 110.59}, "sites": [["Sc", "4e", 0.1625, 0.1155, 0.1987], ["In", "4e", 0.4834, 0.2033, 0.6391], ["Sn", "4e", 0.1601, 0.6124, 0.1952]], "relaxed_in": "r²SCAN", "starting_structure": "a calculated one from the Alexandria database"}, "values": {"filled_shells": {"Sc 3d": {"electrons_per_atom": 1.9, "centre_eV": -1.57, "lower_mark_eV": -5.2, "upper_mark_eV": -0.3}, "In 5s": {"electrons_per_atom": 1.2, "centre_eV": -5.3, "lower_mark_eV": -8.8, "upper_mark_eV": -1.7}, "In 5p": {"electrons_per_atom": 2.0, "centre_eV": -3.36, "lower_mark_eV": -8.0, "upper_mark_eV": -0.7}, "Sn 5s": {"electrons_per_atom": 1.4, "centre_eV": -7.29, "lower_mark_eV": -9.3, "upper_mark_eV": -3.3}, "Sn 5p": {"electrons_per_atom": 2.8, "centre_eV": -2.57, "lower_mark_eV": -6.2, "upper_mark_eV": -0.8}}, "states_at_the_fermi_level_per_eV_per_atom": 0.37, "mean_states_per_eV_per_atom_in_ranges_from_the_fermi_level": {"−1.5 to 0 eV": 0.61, "−0.3 to 0 eV": 0.39, "0 to 0.3 eV": 0.35, "0 to 1.5 eV": 0.61}, "shares_at_the_fermi_level_percent": {"Sc 3d": 48, "Sn 5p": 21, "In 5p": 20, "In 5s": 4, "Sn 5s": 3, "the rest": 5}, "states_at_the_fermi_level_per_eV_per_atom_of_its_element": {"Sc 3d": 0.52, "In 5s": 0.047, "In 5p": 0.22, "Sn 5s": 0.028, "Sn 5p": 0.23}}, "ground_state": {"method": "r²SCAN", "program": "our DFT code", "energy_above_hull_meV_per_atom": 54, "magnetic_order": "none"}, "notes_on_the_results": {"notes": ["Within 1.5 eV of the Fermi level the density of states, per eV and atom and averaged over about 0.1 eV, is highest (1.04) at the upper end of that range. Within 1.5 eV of the Fermi level it is lowest (0.35) at +0.30 eV.", "The remaining notes are on the crystal's structure and ground state.", "Another structure of this formula, one from Alexandria in space group Cmcm, lies 43 meV per atom below the crystal."]}, "run_times": {"this_property": ["Our DFT code, r²SCAN single point with density of states (12 atoms, 180 k-points, 1,188-point k-mesh for the density of states): 85 s on 16 vCPUs (Intel Xeon)."]}}